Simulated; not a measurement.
{"material": "amorphous SiO₂/largely crystalline HfO₂ with an oxide layer of 50% Ag and 50% Sn", "family": "dipole layers between amorphous silica and largely crystalline hafnia", "design": {"dopant": "Ag", "codopant": "Sn", "share": 50}, "added_cations_1e14_per_cm2": {"Ag": 3.63, "Sn": 3.63}, "method": "Learned potentials made this structure. NEP89 quenched the two films, and PET-MAD relaxed them, and then, with every mass set to 25 u, melted the middle of the stack at 5000 K, held it at 3200 K for 4.5 ps, cooled it to 1400 K in 9 ps and then to 100 K, and relaxed it. r²SCAN at 500 eV (PAW, Γ point, dipole correction) then relaxed it for up to 12 steps, towards 0.12 eV/Å. Atoms tagged 0 stayed where the potentials put them, and those tagged 2 moved as one body. The undoped stacks' and crystalline oxides' values were calculated beforehand in the DFT code, with the same PAW files. A threshold shift is the vacuum step of a blank, which is the same stack with a layer of HfO₂, less this stack's.", "check_against_measurements": "This method missed its check: for six elements, differences between mean shifts were 0.32 V off, where 0.25 was allowed and predicting no change gives 0.44. That supports a large change's direction, and not its size. The other quantities are unchecked. No measured shift was compared for Ag. No measured shift was compared for Sn.", "limits": "There is no silicon channel, gate metal or fixed charge, and the layer was put at the interface by hand. The potentials have no explicit long-range electrostatics. PET-MAD's energies favour large dipoles more than r²SCAN's do, so it probably exaggerates differences between layers. The slab's free faces can set its gap. The melt's height is fixed by an assumed volume for each oxide, which the added thickness mostly repeats.", "note": "This is one small glass. Its step scatters from glass to glass by 0.6 to 1.2 V, depending on the layer, so only the mean of many is a prediction. A state's shares are as the DFT code divides it among the atoms, and another division would give other shares.", "zero_of_the_shifts": "The blank only adds HfO₂ to HfO₂, which should shift nothing, yet its vacuum step lies 0.26 ± 0.05 V from that of the stack with no layer, for an unknown cause. So the zero of these shifts is unsure by about that much, and those from the blank were mostly more negative than the measured ones.", "threshold_shift_of_all_cells_V": {"mean": -0.548, "standard_error": 0.089, "cells": 108, "mean_from_the_stack_with_no_layer": -0.274}, "r2SCAN": {"vacuum_step_hafnia_less_silica_eV": -1.782, "slab_gap_eV": 2.176, "highest_filled_state_shares": {"O": 0.55, "Si": 0.0, "Hf": 0.02, "Sn": 0.0, "Ag": 0.42}, "lowest_empty_state_shares": {"O": 0.52, "Si": 0.0, "Hf": 0.1, "Sn": 0.29, "Ag": 0.08}, "threshold_shift_V": 0.393, "largest_force_left_eV_per_angstrom": 0.529, "dopants": {"Ag": {"effective_coordination_number": 2.8, "oxygen_bond_angstrom": 2.284, "share_of_its_oxygens_on_Si": 0.09, "share_of_its_oxygens_on_Hf": 0.91}, "Sn": {"effective_coordination_number": 4.32, "oxygen_bond_angstrom": 1.997, "share_of_its_oxygens_on_Si": 0.44, "share_of_its_oxygens_on_Hf": 0.56}}, "Si_O_Si_bridges": 43, "oxygens_on_one_Si": 10, "O_O_bonds": 0}, "structure_from_the_learned_potentials": {"cell_angstrom": [10.5, 10.5, 29.0], "elements": "O O O Si O O Si Si O O O O O O Si O O Si Si O O O Si O O Si Si Si Si O O O Si Si O O O O O O O O O Si O Si O O O O O O Si Si Si O Si O Si O Si O O Si O Si Si O O O O O O O Hf O O O Hf O O O Hf O O O O Hf Hf Hf O Hf Hf Hf O Hf Hf O Hf O Hf Hf O O O Hf Hf O O O O O Hf O O O Hf O O O Hf Hf O Hf O Hf Hf O O O O O O O O O Hf O O O O O O O O O Sn O O Ag Sn Ag Sn O O O Ag Sn O O O Ag", "tags": "001010111011001110000110000011110101011110001100110011000111111100001100212122211211121222112121112111212212211112122212222121111112221122221212111111111111111111", "positions_angstrom": [[1.993, 1.491, 8.939], [4.124, 2.274, 7.542], [1.558, 9.019, 12.298], [9.264, 4.665, 6.017], [8.666, 1.051, 10.488], [5.684, 2.677, 5.51], [4.768, 9.463, 9.512], [5.166, 4.203, 10.193], [9.839, 0.577, 13.076], [8.797, 4.752, 7.572], [7.401, 0.06, 12.459], [1.105, 5.707, 9.741], [2.145, 7.383, 8.002], [10.11, 0.345, 8.694], [5.16, 7.048, 11.255], [8.256, 9.146, 10.265], [2.497, 4.527, 11.911], [0.971, 0.713, 7.931], [4.201, 2.12, 5.936], [4.209, 0.537, 5.574], [8.827, 8.846, 6.027], [5.669, 3.624, 11.658], [8.691, 10.403, 9.309], [0.707, 1.694, 6.648], [6.186, 9.282, 6.007], [2.077, 8.446, 6.769], [9.853, 7.606, 6.337], [4.667, 9.713, 6.395], [5.623, 4.424, 13.093], [3.795, 7.613, 11.932], [6.408, 4.316, 9.142], [5.814, 6.049, 12.71], [0.854, 7.152, 8.966], [8.961, 3.941, 11.458], [7.365, 2.613, 7.641], [3.817, 3.414, 9.7], [4.688, 10.034, 7.983], [3.311, 9.608, 10.256], [4.719, 5.708, 10.464], [0.475, 8.139, 10.206], [3.923, 10.027, 12.829], [10.065, 7.369, 7.963], [2.804, 2.816, 5.363], [7.881, 3.848, 8.559], [5.86, 10.311, 10.395], [10.089, 0.164, 14.644], [1.689, 9.894, 7.374], [1.978, 3.761, 7.64], [0.072, 4.029, 11.618], [6.57, 8.075, 11.915], [3.549, 8.567, 6.094], [7.71, 10.076, 8.03], [3.126, 9.08, 11.791], [1.16, 5.194, 11.301], [2.926, 2.761, 8.509], [8.186, 3.61, 5.344], [1.425, 3.113, 6.255], [5.28, 7.948, 9.793], [8.622, 1.103, 12.128], [8.398, 6.992, 18.265], [7.01, 9.544, 11.254], [8.939, 9.661, 15.146], [8.452, 2.697, 12.38], [0.365, 7.973, 11.84], [9.304, 6.249, 5.601], [7.235, 2.443, 6.019], [7.643, 9.903, 6.42], [7.726, 0.898, 5.728], [8.758, 3.644, 9.878], [9.416, 8.121, 12.544], [0.268, 4.088, 5.684], [0.856, 7.983, 5.786], [8.179, 4.971, 23.603], [3.373, 8.853, 15.464], [1.635, 3.218, 23.227], [10.264, 1.534, 15.509], [8.177, 1.472, 23.599], [0.163, 10.219, 21.842], [9.55, 8.468, 22.128], [9.387, 1.516, 19.962], [8.361, 4.2, 17.234], [0.161, 3.22, 21.84], [8.494, 8.458, 16.636], [1.099, 0.277, 17.596], [9.436, 5.141, 19.938], [2.886, 10.226, 21.644], [6.903, 2.194, 18.723], [1.635, 10.219, 23.229], [1.636, 6.718, 23.223], [6.886, 6.719, 23.231], [4.42, 1.433, 19.954], [5.165, 3.305, 18.98], [4.301, 8.471, 22.126], [4.83, 8.026, 16.787], [2.93, 8.471, 23.595], [1.876, 8.954, 16.959], [10.436, 6.88, 19.093], [0.182, 7.554, 17.103], [6.882, 3.218, 23.228], [0.278, 3.12, 18.268], [8.61, 3.379, 19.02], [1.215, 2.215, 16.63], [0.486, 1.47, 23.655], [1.499, 8.786, 19.121], [2.93, 4.968, 23.594], [9.549, 1.469, 22.128], [3.112, 10.385, 19.519], [5.738, 8.473, 23.656], [5.411, 3.218, 21.838], [8.323, 5.355, 11.884], [1.58, 1.266, 19.913], [6.799, 4.202, 14.206], [10.387, 10.364, 19.278], [2.888, 6.721, 21.64], [3.054, 3.061, 18.254], [5.414, 6.721, 21.841], [4.297, 1.468, 22.128], [0.488, 4.972, 23.653], [3.718, 9.751, 17.764], [8.137, 10.22, 21.644], [6.884, 10.219, 23.228], [9.547, 4.97, 22.128], [8.18, 8.469, 23.601], [6.959, 5.009, 16.005], [0.488, 8.466, 23.654], [1.773, 3.304, 19.644], [3.382, 6.723, 19.447], [1.562, 5.628, 19.394], [4.171, 4.892, 19.999], [5.624, 6.474, 15.963], [9.025, 9.857, 17.938], [8.136, 6.719, 21.645], [0.164, 6.719, 21.834], [5.737, 4.969, 23.652], [9.696, 8.47, 20.088], [8.157, 6.714, 15.054], [4.3, 4.969, 22.124], [5.735, 1.469, 23.654], [2.882, 3.215, 21.641], [2.928, 1.471, 23.603], [5.451, 7.021, 18.732], [8.133, 3.223, 21.644], [3.986, 8.567, 20.126], [5.416, 10.22, 21.835], [5.588, 4.005, 17.17], [4.312, 3.951, 13.943], [7.116, 6.423, 19.667], [2.896, 1.328, 15.83], [6.579, 9.035, 16.721], [4.656, 2.491, 16.029], [2.44, 3.439, 13.549], [6.884, 0.272, 19.9], [7.899, 6.863, 13.073], [0.989, 9.797, 14.964], [3.037, 7.198, 17.527], [2.109, 1.579, 13.194], [6.667, 0.636, 17.237], [2.779, 0.034, 14.316], [1.556, 3.823, 15.313], [0.845, 6.476, 12.237], [6.829, 4.496, 19.636], [0.834, 5.699, 16.113]]}, "structure_after_r2SCAN": {"cell_angstrom": [10.5, 10.5, 29.0], "elements": "O O O Si O O Si Si O O O O O O Si O O Si Si O O O Si O O Si Si Si Si O O O Si Si O O O O O O O O O Si O Si O O O O O O Si Si Si O Si O Si O Si O O Si O Si Si O O O O O O O Hf O O O Hf O O O Hf O O O O Hf Hf Hf O Hf Hf Hf O Hf Hf O Hf O Hf Hf O O O Hf Hf O O O O O Hf O O O Hf O O O Hf Hf O Hf O Hf Hf O O O O O O O O O Hf O O O O O O O O O Sn O O Ag Sn Ag Sn O O O Ag Sn O O O Ag", "tags": "001010111011001110000110000011110101011110001100110011000111111100001100212122211211121222112121112111212212211112122212222121111112221122221212111111111111111111", "positions_angstrom": [[1.993, 1.491, 8.939], [4.124, 2.274, 7.542], [1.541, 9.336, 12.192], [9.264, 4.665, 6.017], [8.491, 1.428, 10.222], [5.684, 2.677, 5.51], [4.785, 9.568, 9.508], [5.085, 4.261, 10.03], [9.794, 1.098, 12.704], [8.797, 4.752, 7.572], [7.26, 0.664, 12.345], [1.047, 5.758, 9.771], [2.145, 7.383, 8.002], [10.11, 0.345, 8.694], [4.775, 6.998, 10.971], [8.226, 9.486, 10.414], [2.501, 4.794, 11.877], [0.971, 0.713, 7.931], [4.201, 2.12, 5.936], [4.209, 0.537, 5.574], [8.827, 8.846, 6.027], [5.596, 3.842, 11.525], [8.637, 10.581, 9.28], [0.707, 1.694, 6.648], [6.186, 9.282, 6.007], [2.077, 8.446, 6.769], [9.853, 7.606, 6.337], [4.667, 9.713, 6.395], [5.512, 4.76, 12.86], [3.504, 7.691, 11.685], [6.377, 4.337, 9.053], [5.565, 6.312, 12.272], [0.854, 7.152, 8.966], [8.909, 4.365, 11.42], [7.365, 2.613, 7.641], [3.791, 3.346, 9.72], [4.688, 10.034, 7.983], [3.289, 9.714, 10.117], [4.45, 5.738, 10.038], [0.526, 8.244, 10.139], [3.918, 10.211, 12.64], [10.065, 7.369, 7.963], [2.804, 2.816, 5.363], [7.881, 3.848, 8.559], [5.804, 10.488, 10.357], [9.883, 0.753, 14.3], [1.689, 9.894, 7.374], [1.978, 3.761, 7.64], [-0.011, 4.343, 11.766], [6.595, 8.629, 12.266], [3.549, 8.567, 6.094], [7.71, 10.076, 8.03], [3.09, 9.258, 11.655], [1.131, 5.416, 11.36], [2.926, 2.761, 8.509], [8.186, 3.61, 5.344], [1.425, 3.113, 6.255], [5.318, 8.056, 9.858], [8.487, 1.592, 11.864], [8.049, 7.756, 17.833], [6.941, 9.922, 11.364], [8.666, 10.282, 14.686], [8.25, 3.141, 12.242], [0.403, 8.227, 11.767], [9.304, 6.249, 5.601], [7.235, 2.443, 6.019], [7.643, 9.903, 6.42], [7.726, 0.898, 5.728], [8.79, 3.97, 9.864], [9.523, 8.493, 12.529], [0.268, 4.088, 5.684], [0.856, 7.983, 5.786], [7.705, 5.77, 23.128], [3.093, 9.434, 15.095], [1.16, 4.017, 22.752], [10.018, 2.098, 15.201], [7.702, 2.27, 23.124], [-0.311, 11.018, 21.367], [9.075, 9.267, 21.653], [8.93, 2.231, 19.496], [7.995, 4.891, 16.897], [-0.313, 4.019, 21.365], [8.198, 9.088, 16.164], [1.033, 0.921, 17.362], [8.948, 5.929, 19.508], [2.412, 11.025, 21.169], [6.495, 2.92, 18.357], [1.161, 11.018, 22.754], [1.161, 7.516, 22.748], [6.412, 7.517, 22.756], [3.981, 2.206, 19.484], [4.743, 4.048, 18.525], [3.827, 9.27, 21.65], [4.6, 8.752, 16.42], [2.455, 9.27, 23.12], [1.573, 9.534, 16.545], [10.082, 7.662, 18.632], [-0.152, 8.206, 16.626], [6.408, 4.017, 22.753], [-0.11, 3.828, 17.842], [8.19, 4.093, 18.672], [0.964, 2.891, 16.306], [0.012, 2.269, 23.18], [1.144, 9.224, 18.686], [2.455, 5.767, 23.118], [9.075, 2.268, 21.653], [2.688, 11.194, 18.998], [5.264, 9.271, 23.181], [4.937, 4.017, 21.362], [8.297, 5.825, 11.71], [1.134, 2.066, 19.541], [6.74, 4.795, 13.918], [10.011, 11.133, 18.889], [2.414, 7.519, 21.164], [2.601, 3.707, 17.752], [4.94, 7.519, 21.366], [3.822, 2.267, 21.653], [0.014, 5.77, 23.178], [3.438, 10.45, 17.332], [7.663, 11.018, 21.169], [6.41, 11.018, 22.752], [9.073, 5.768, 21.653], [7.705, 9.268, 23.126], [6.611, 5.627, 15.687], [0.014, 9.265, 23.179], [1.386, 4.105, 19.194], [2.923, 7.531, 18.999], [1.121, 6.331, 18.938], [3.668, 5.633, 19.498], [5.418, 7.199, 15.617], [8.877, 10.603, 17.381], [7.662, 7.518, 21.17], [-0.31, 7.517, 21.359], [5.263, 5.768, 23.177], [9.276, 9.282, 19.624], [7.997, 7.274, 14.851], [3.826, 5.768, 21.648], [5.261, 2.267, 23.179], [2.408, 4.013, 21.165], [2.454, 2.269, 23.128], [5.102, 7.828, 18.363], [7.659, 4.021, 21.168], [3.556, 9.376, 19.663], [4.941, 11.019, 21.36], [5.162, 4.597, 16.694], [4.303, 4.227, 13.81], [6.773, 7.163, 19.21], [2.64, 2.074, 15.208], [6.333, 9.791, 16.353], [4.682, 2.662, 15.77], [2.431, 3.651, 13.479], [6.274, 0.828, 19.344], [7.936, 7.346, 12.88], [0.758, 10.396, 14.672], [2.754, 7.85, 17.056], [2.1, 1.939, 12.61], [6.947, 1.42, 16.796], [2.564, 0.477, 13.864], [1.3, 4.39, 14.952], [0.84, 6.744, 12.245], [6.364, 5.268, 19.166], [0.46, 6.321, 15.549]]}, "run_times": ["melt and quench of 2 cells with the learned potential PET-MAD, 64 runs (162 atoms): 2,588 to 4,811 s each on 4 vCPUs (AMD EPYC, Intel Xeon).", "r²SCAN relaxation, 127 runs (162 atoms): 123 to 1,212 s each on 16 vCPUs (AMD EPYC, Intel Xeon).", "HSE06 single point, 3 runs (162 atoms): 427 to 565 s each on 16 vCPUs (AMD EPYC)."]}